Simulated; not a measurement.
{"formula": "Mg5Ga2", "space_group": "Ibam", "property": "surface energy and work function", "of": {"face": "(0 1 0)", "termination": "half a plane of Mg, with Mg at 1.14 Å and Ga at 1.66 Å beneath it as cut"}, "method": {"name": "r²SCAN on a slab", "program": "dft", "known_error": "In our r²SCAN tests, work functions were 0.2 eV too low on average and up to 0.7 (37 faces of 16 crystals), and five elements' mean surface energies within 21% of measurement; compounds' are untested."}, "notes": ["The surface stress is rough: in our test on one face of a metal, it went from 0.8 to 1.9 N/m with the mesh and the thickness.", "The cut leaves half of one plane on each side, and a face that ends in a whole plane can have very different values.", "The cut breaks 19.3 Mg–Ga (2.86 to 2.89 Å) and 19.3 Mg–Mg (3.04 to 3.16 Å) bonds per nm², for the two new faces together.", "The slab is bare and stoichiometric. A learned potential (PET-OMat) chose its cut and starting positions, from which r²SCAN relaxed it. A reconstruction may have been missed, and no other thickness was tried."], "structure": {"cell": {"a": 6.926, "b": 13.586, "c": 5.996}, "sites": [["Mg", "4a", 0, 0, 0.25], ["Mg", "8g", 0, 0.2324, 0.25], ["Mg", "8j", 0.1547, 0.416, 0], ["Ga", "8j", 0.2363, 0.6222, 0]], "relaxed_in": "r²SCAN", "starting_structure": "a measured one from the Crystallography Open Database", "slab": {"atoms": 56, "thickness_A": 13.6, "surface_cell": {"a": 6.0, "b": 13.85, "gamma": 90.0}}}, "values": {"surface_energy_J_per_m2": 0.87, "work_function_eV": 3.66, "tensile_surface_stress_averaged_over_directions_N_per_m": 0.7, "outer_atoms_move_out_from_slab_middle_A": {"Mg": -0.15}}, "ground_state": {"method": "r²SCAN", "program": "dft", "energy_above_hull_meV_per_atom": 0, "magnetic_order": "none"}, "notes_on_the_results": {"notes": ["Another cut of this face gives 0.86 J/m²."]}, "run_times": {"this_property": ["The learned potential PET-OMat, first guess at the structure, which DFT may not use (14 atoms): 9 s on 4 vCPUs (Intel Xeon).", "The learned potential PET-OMat, screening and relaxations of candidate slabs, 4 runs (at most 112 atoms): from 40 s (1 face) to 3.7 min (13 faces) on 16 vCPUs (Intel Xeon), summing to 5.9 min.", "r²SCAN relaxation in a fixed cell, 4 runs (cell with vacuum): from 22 s (28 atoms, 42 k-points, 3 steps) to 94 s (70 atoms, 12 k-points, 4 steps) on 16 vCPUs (AMD EPYC), summing to 3.9 min.", "r²SCAN single point, 8 runs: from 30 s (14 atoms, 800 k-points) to 80 s (70 atoms, 24 k-points, cell with vacuum) on 16 vCPUs (AMD EPYC), summing to 6.3 min.", "Together these used 4.3 vCPU-hours.", "These runs were for 4 cuts of its faces together."]}}